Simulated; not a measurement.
{"title": "On chlorinated monoclinic HfO₂(-111), with 9.2 Cl per nm², one Hf atom takes 4 NH₂ in exchange for the surface's halide", "sort": "ligand exchange", "process": "A model of a step in thermal atomic layer etching. Materials and reagents are varied systematically, so this pair needn't be a known or workable etch.", "surface": "chlorinated monoclinic HfO₂(-111), with 9.2 Cl per nm². The reacting atom is one of the top Hf atoms, chosen for its bonds to Cl. As prepared it has 4 O and 3 Cl as neighbours, of which no Cl is terminal. But the starting surface here is a rebuilt form that a search found, 0.76 eV below the prepared one in r²SCAN+rVV10, in which the Hf atom has already come out onto the surface, 3.2 Å from its site, and has 5 Cl and 1 O as neighbours. Some O and Cl have also changed sites.", "notation": "Each energy is that of its equation's right side less the left, so it's negative where energy is released. What isn't in square brackets is a gas.", "series": [{"series": "On chlorinated monoclinic HfO₂(-111), with 9.2 Cl per nm², one Hf atom takes 4 of an anionic ligand in exchange for the surface's halide", "what_changes": "the ligand", "here": "NH₂"}, {"series": "On chlorinated monoclinic HfO₂(-111), with 9.2 Cl per nm², one Hf atom takes one NH₂ after another", "what_changes": "their number", "here": 4}, {"series": "On chlorides, heavier halides and chlorinated surfaces, a metal atom takes as many NH₂ as its valence", "what_changes": "the surface", "here": "chlorinated monoclinic HfO₂(-111), with 9.2 Cl per nm²"}], "method": {"slab": "The slab was cut from the bulk crystal, with 3 trilayers, of which the lowest is held. Some of the top layer's O were each exchanged for two Cl, at places that were sought with the learned potential PET-MAD and ranked in r²SCAN+rVV10. Its back has the same ending, which is held too. For this record DFT relaxed all but the 42 held atoms of the slab's 120 (Hf₃₆O₆₀Cl₂₄), in a periodic cell of 11.87 by 12.09 Å at 114° (1.31 nm²) that is 30 Å high.", "dft": "Plane-wave PAW DFT in our DFT code, with a cutoff of 570 eV (around which the plane waves fade out), the Γ point alone, Gaussian smearing of 0.02 eV and a dipole correction. Each gas is one molecule in a box, at the same cutoff. Structures were converged on r²SCAN+rVV10's own forces, to 0.03 eV/Å unless a doubt says otherwise, by our optimiser, in which a learned potential only chooses the next point. Each energy is then a single point with a search for lower electronic states, magnetic ones included. The values in HSE06-D3(BJ), rev-vdW-DF2, RPBE and ωB97M-V are such single points on r²SCAN+rVV10's structures, and not those methods' own minima or saddles. RPBE has no dispersion term, so can put a state that dispersion binds, as it does a large adsorbed molecule, far too high.", "search": "Each changed surface was searched with the potential PET-MAD-S 1.6, learned from r²SCAN without spin, with D3(BJ) added, in 288 to 528 relaxations from random starts, short hot dynamics, ligands placed anew and hops of anions. Only forms in which every ligand is whole and bonded to the reacting atom, and no other metal atom has moved by over 1.6 Å, were counted. Those counts include a deeper search, from new starts and with more moves of anions, for the starting surface, the surface with 3 NH₂ on its Hf atom and 3 Cl fewer, the surface with 4 NH₂ on its Hf atom and 4 Cl fewer and the surface without its Hf atom and 4 Cl. The prepared surface stays the start unless DFT puts another form over 0.1 eV lower. The vacancy was also searched without the limit on moves, which gained 0.1 eV at most. More starts were then made from these states' forms and their relatives' (with other ligands, or more or fewer, on this slab or a like one), and most were first relaxed and ranked with a second learned potential. Such a start led DFT to the given form of [the starting surface]. This record's counts and times leave out that ranking, and the starts that weren't kept. Molecules' shapes and spins were searched with the learned potential OrbMol-v2. DFT relaxed the lowest one or few of each, and its own lowest is given. A lower form may exist."}, "known_errors": ["This sort missed our check against the temperatures at which chlorosilanes and TiCl₄ begin to etch fluoride powders, which tests only an order. Over 17 cases, the energy of an atom's whole removal from one flat face in r²SCAN+rVV10 put 28 of 38 like pairs (74%) in the measured order, where the mark was 75% and chance gives 50%. Those cases rest on seven slabs, and no other ligand or sort of surface was tested.", "A search with twice the effort and another seed led DFT to a form of one of the changed surfaces over 0.1 eV lower in 11 of 46 repeated cases (by up to 1.33 eV). Those repeats were made without any deeper search. On halides, slabs with 1.5 to 2.1 times the atoms changed 12 cases' energies by 0.076 eV on average (2.1% of their mean size), and by at most 0.22. VASP, on the same structures and where it found the same total moments, changed 26 cases' energies by 0.035 eV on average (1.3% of their mean size), and by at most 0.18. A finer k-mesh changed 24 cases' energies by 0.007 eV on average (0.2% of their mean size), and by at most 0.08.", "With two or more ligands on the atom, one search alone can miss a far lower form. ", "Molecules and crystals passed our check of the changes between like cases, against measured or tabulated enthalpies, which include the vibrations that these energies lack. r²SCAN+rVV10's mean errors, with their shares of the enthalpies' mean size, were 0.17 eV (5%) for 19 sublimations of halides, 0.10 eV (9%) for 13 gaseous dimers and adducts, 0.31 eV (33%) for 9 gas reactions that each exchange two to four F for Cl (half of it from InF₃ alone) and 0.33 eV (35%) for 4 reactions that form gaseous acetylacetonates. In the first two groups its values mostly lie above the enthalpies. On r²SCAN+rVV10's structures the four shares were 4, 8, 50 and 52% in HSE06-D3(BJ); 11, 10, 39 and 46% in rev-vdW-DF2; 43, 42, 41 and 53% in RPBE; 4, 5, 35 and 24% in ωB97M-V.", "Energies are electronic ones, extrapolated to no smearing, with no zero-point, thermal or entropy terms and no spin–orbit coupling. They hold for this slab and coverage, and the slab's size wasn't varied for this case.", "These are differences between minima. No barrier was calculated, nor any decomposition of the ligands, and each gas is the one written molecule, though some would condense or form larger ones."], "doubts": ["Its Cl are crowded, as close as about 3 Å, so taking one off also releases strain."], "values": [{"quantity": "energy to take up the last ligand from its acid", "definition": "[the surface with 3 NH₂ on its Hf atom and 3 Cl fewer] + NH₃ → [the surface with 4 NH₂ on its Hf atom and 4 Cl fewer] + HCl", "eV": {"r²SCAN+rVV10": 0.6, "HSE06-D3(BJ)": 0.62, "rev-vdW-DF2": 0.59, "RPBE": 0.63, "ωB97M-V": 0.56}, "agreement": "The 4 methods with dispersion agree on the sign, and span 0.06 eV, or 10% of r²SCAN+rVV10's value. RPBE, without dispersion, has the same sign as r²SCAN+rVV10."}, {"quantity": "energy for the atom to leave with its ligands", "definition": "[the surface with 4 NH₂ on its Hf atom and 4 Cl fewer] → [the surface without its Hf atom and 4 Cl] + Hf(NH₂)₄", "eV": {"r²SCAN+rVV10": 4.63, "HSE06-D3(BJ)": 4.74, "rev-vdW-DF2": 3.96, "RPBE": 2.0, "ωB97M-V": 4.69}, "agreement": "The 4 methods with dispersion agree on the sign, and span 0.78 eV, or 17% of r²SCAN+rVV10's value. RPBE, without dispersion, has the same sign as r²SCAN+rVV10."}, {"quantity": "energy for the atom to leave as its plain halide", "definition": "[the starting surface] → [the surface without its Hf atom and 4 Cl] + HfCl₄", "eV": {"r²SCAN+rVV10": 2.27, "HSE06-D3(BJ)": 2.53, "rev-vdW-DF2": 1.85, "RPBE": 0.02, "ωB97M-V": 2.51}, "agreement": "The 4 methods with dispersion agree on the sign, and span 0.68 eV, or 30% of r²SCAN+rVV10's value."}, {"quantity": "energy of the whole removal from this site", "definition": "[the starting surface] + 4 NH₃ → [the surface without its Hf atom and 4 Cl] + Hf(NH₂)₄ + 4 HCl", "eV": {"r²SCAN+rVV10": 6.55, "HSE06-D3(BJ)": 6.76, "rev-vdW-DF2": 5.88, "RPBE": 4.15, "ωB97M-V": 6.59}, "agreement": "The 4 methods with dispersion agree on the sign, and span 0.88 eV, or 13% of r²SCAN+rVV10's value. RPBE, without dispersion, has the same sign as r²SCAN+rVV10."}], "notes": ["With 3 NH₂, 1 of the surface's own O has changed site. That state's energy includes this, on which the methods can differ much.", "With 3 NH₂, the Hf atom has moved 4.9 Å from its place in the rebuilt surface.", "With 4 NH₂, 1 of the surface's own O has changed site. That state's energy includes this, on which the methods can differ much.", "With 4 NH₂, the Hf atom has moved 4.9 Å from its place in the rebuilt surface.", "Around the vacancy, 1 of the surface's own O has changed site. That state's energy includes this, on which the methods can differ much."], "states": {"about": "All of these are r²SCAN+rVV10's, unless a key names another method. An atom's number is its place in the cell, and a bonded neighbour is any atom within about 1.3 times the sum of the covalent radii. A slab's gap and edges are those of the whole thin slab at its k-points, surface states and underside included, so they aren't the material's own. Where a molecule has no bound empty level, its LUMO is a state of its box. The dipole is the whole cell's, and is positive where its positive end is on top. Numbers differ from state to state. Positions are those of the reacting atom, its ligands and their bonded neighbours, or of the atoms around a vacancy, with the vacuum along +z.", "each": [{"state": "the starting surface", "formula": "Hf₃₆O₆₀Cl₂₄", "other_starts_relaxed_by_dft_lie_higher_by_eV": [0.72, 0.72, 0.75, 0.76], "bonded_neighbours_Å": {"Hf107": "O104 2.06, Cl109 2.29, Cl110 2.34, Cl120 2.50, Cl114 2.52, Cl116 2.86"}, "bonds_that_tie_it_to_the_surface_Å": {"Hf107": [2.06, 2.5, 2.52, 2.86]}, "bader_charges_e": {"Hf107": 2.5}, "gap_eV": {"r²SCAN+rVV10": 3.55, "HSE06-D3(BJ)": 4.51}, "band_edges_from_the_vacuum_eV": {"r²SCAN+rVV10": {"highest_filled": -7.9, "lowest_empty": -4.36}, "HSE06-D3(BJ)": {"highest_filled": -8.5, "lowest_empty": -4.0}}, "dipole_e_Å": -0.1, "positions_Å": "O104 6.71 9.08 15.71; Hf107 6.29 8.54 17.65; Cl109 7.94 8.76 19.23; Cl110 4.61 7.65 19.00; Cl114 7.03 6.25 16.92; Cl116 3.93 8.69 16.04; Cl120 5.54 10.93 17.63"}, {"state": "the surface with 3 NH₂ on its Hf atom and 3 Cl fewer", "formula": "Hf₃₆N₃H₆O₆₀Cl₂₁", "other_starts_relaxed_by_dft_lie_higher_by_eV": [0.19, 0.24, 0.27], "bonded_neighbours_Å": {"Hf107": "N124 2.18, N121 2.18, N118 2.22, O80 2.31, Cl109 2.33, Cl114 2.47"}, "bonds_that_tie_it_to_the_surface_Å": {"Hf107": [2.31, 2.47]}, "ligands'_bonds_to_metal_atoms_Å": ["NH₂: N118–Hf107 2.22, N118–Hf108 2.31", "NH₂: N121–Hf96 2.23, N121–Hf107 2.18", "NH₂: N124–Hf89 2.26, N124–Hf107 2.18"], "rise_from_its_starting_place_Å": -0.16, "bader_charges_e": {"Hf107": 2.54, "N118": -1.36, "N121": -1.38, "N124": -1.39, "sum over the ligands": -1.75}, "gap_eV": {"r²SCAN+rVV10": 3.62, "HSE06-D3(BJ)": 4.6}, "dipole_e_Å": 0.39}, {"state": "the surface with 4 NH₂ on its Hf atom and 4 Cl fewer", "formula": "Hf₃₆N₄H₈O₆₀Cl₂₀", "other_starts_relaxed_by_dft_lie_higher_by_eV": [0.36, 0.55, 1.56, 1.67, 1.75, 1.75], "bonded_neighbours_Å": {"Hf107": "N123 2.18, N117 2.18, N126 2.18, N120 2.27, O80 2.27, Cl113 2.34"}, "bonds_that_tie_it_to_the_surface_Å": {"Hf107": [2.27]}, "ligands'_bonds_to_metal_atoms_Å": ["NH₂: N117–Hf96 2.24, N117–Hf107 2.18", "NH₂: N120–Hf107 2.27, N120–Hf108 2.32", "NH₂: N123–Hf89 2.26, N123–Hf107 2.18", "NH₂: N126–Hf100 2.34, N126–Hf107 2.18"], "rise_from_its_starting_place_Å": -0.25, "bader_charges_e": {"Hf107": 2.57, "N117": -1.37, "N120": -1.35, "N123": -1.4, "N126": -1.36, "sum over the ligands": -2.39}, "gap_eV": {"r²SCAN+rVV10": 3.62, "HSE06-D3(BJ)": 4.6}, "band_edges_from_the_vacuum_eV": {"r²SCAN+rVV10": {"highest_filled": -7.06, "lowest_empty": -3.44}, "HSE06-D3(BJ)": {"highest_filled": -7.67, "lowest_empty": -3.07}}, "dipole_e_Å": 0.57, "positions_Å": "O80 6.60 3.77 15.18; Hf89 7.84 5.36 14.51; Hf96 7.64 1.88 14.65; Hf100 4.51 3.12 14.99; Hf107 7.08 3.75 17.40; Hf108 10.53 3.51 15.20; Cl113 7.01 4.14 19.71; N117 7.51 1.67 16.88; H118 8.38 1.29 17.22; H119 6.79 0.99 17.12; N120 9.33 3.61 17.18; H121 9.67 2.89 17.82; H122 9.68 4.50 17.57; N123 7.33 5.79 16.67; H124 8.05 6.33 17.15; H125 6.46 6.32 16.78; N126 5.05 2.96 17.26; H127 4.96 1.99 17.56; H128 4.37 3.46 17.84"}, {"state": "NH₃", "formula": "NH₃", "bonded_neighbours_Å": {"H1": "N2 1.01"}, "bader_charges_e": {"H1": 0.35, "N2": -1.05}}, {"state": "HCl", "formula": "HCl", "bonded_neighbours_Å": {"H1": "Cl2 1.28"}, "bader_charges_e": {"H1": 0.29, "Cl2": -0.29}}, {"state": "the surface without its Hf atom and 4 Cl", "formula": "Hf₃₅O₆₀Cl₂₀", "other_starts_relaxed_by_dft_lie_higher_by_eV": [0.0, 0.34, 0.34, 0.5], "bonded_neighbours_Å": {"Cl115": "Hf94 2.48, Hf101 2.60", "O104": "Hf88 1.93, Hf101 1.98", "Hf101": "O104 1.98, O98 1.98, O77 2.00, O93 2.15, O87 2.29, Cl115 2.60", "Hf94": "O99 2.06, O85 2.11, O82 2.12, O93 2.16, O73 2.22, Cl115 2.48, Cl111 2.68", "Cl108": "Hf59 2.53, Hf89 2.55", "Cl109": "Hf95 2.54, Hf100 2.62", "Hf89": "O105 2.04, O80 2.05, O85 2.20, O83 2.25, O71 2.34, Cl114 2.38, Cl108 2.55", "Hf88": "O104 1.93, O84 2.08, O92 2.14, O79 2.20, O72 2.24, O87 2.26, Cl113 2.69"}, "gap_eV": {"r²SCAN+rVV10": 3.48, "HSE06-D3(BJ)": 4.45}, "dipole_e_Å": 0.34, "positions_Å": "Hf88 2.24 9.04 14.48; Hf89 7.80 5.41 14.71; Hf94 8.46 9.37 14.71; Hf101 5.12 10.62 14.81; O104 3.85 9.27 15.52; Cl108 5.81 6.82 13.96; Cl109 3.71 5.14 16.27; Cl115 6.57 9.03 16.29"}, {"state": "Hf(NH₂)₄", "formula": "HfN₄H₈", "bonded_neighbours_Å": {"Hf1": "N5 2.03, N11 2.03, N2 2.03, N8 2.03"}, "bader_charges_e": {"Hf1": 2.5, "N2": -1.36, "N5": -1.36, "N8": -1.36, "N11": -1.36}, "homo_lumo_gap_eV": {"r²SCAN+rVV10": 5.24, "HSE06-D3(BJ)": 5.68}, "positions_Å": "Hf1 8.80 8.42 8.95; N2 9.34 10.29 8.37; H3 8.75 10.90 7.83; H4 10.19 10.79 8.61; N5 9.10 7.11 7.44; H6 9.17 6.11 7.56; H7 9.28 7.31 6.46; N8 9.92 7.83 10.54; H9 10.85 7.46 10.47; H10 9.64 7.78 11.51; N11 6.83 8.46 9.45; H12 6.40 9.20 9.99; H13 6.11 7.81 9.17"}, {"state": "HfCl₄", "formula": "HfCl₄", "bonded_neighbours_Å": {"Hf1": "Cl5 2.30, Cl4 2.30, Cl2 2.30, Cl3 2.30"}, "bader_charges_e": {"Hf1": 2.39, "Cl5": -0.6}}]}, "run_times": ["r²SCAN+rVV10 relaxation in our DFT code, with the learned potential PET-MAD choosing the steps, 28 runs (115 to 128 atoms): 49 to 209 s each on 16 vCPUs (AMD EPYC, AMD EPYC 9755, Intel Xeon).", "r²SCAN+rVV10 single point in our DFT code, with a search for lower electronic states, 28 runs (115 to 128 atoms): 109 to 562 s each on 16 vCPUs (AMD EPYC, AMD EPYC 9755, Intel Xeon, Intel Xeon 6975P-C).", "search for low forms with the learned potential PET-MAD and D3(BJ), 10 runs (115 to 128 atoms): 1,010 to 6,003 s each on 16 vCPUs (AMD EPYC, Intel Xeon).", "search for low forms with the learned potential PET-MAD and D3(BJ), 3 runs (115 to 120 atoms): 1,703 to 2,134 s each on 32 vCPUs (AMD EPYC, Intel Xeon).", "rev-vdW-DF2 single point in our DFT code, with a search for lower electronic states, 5 runs (115 to 128 atoms): 59 to 175 s each on 16 vCPUs (AMD EPYC, AMD EPYC 9755, Intel Xeon).", "RPBE single point in our DFT code, with a search for lower electronic states, 5 runs (115 to 128 atoms): 42 to 152 s each on 16 vCPUs (AMD EPYC, AMD EPYC 9755, Intel Xeon).", "HSE06-D3(BJ) single point in our DFT code, with a search for lower electronic states, 3 runs (120 to 128 atoms): 22 to 36 s each on one H100.", "ωB97M-V single point in our DFT code, with a search for lower electronic states, 3 runs (120 to 128 atoms): 77 to 102 s each on one H100.", "search for a molecule's low forms with the learned potential OrbMol-v2, 4 runs (2 to 13 atoms): 9 to 24 s each on 8 vCPUs (AMD EPYC, Intel Xeon).", "r²SCAN+rVV10 relaxation of a molecule in our DFT code, with the learned potential OrbMol-v2 choosing the steps, 4 runs (2 to 13 atoms): 13 to 25 s each on 16 vCPUs (AMD EPYC, Intel Xeon).", "r²SCAN+rVV10 single point of a molecule in our DFT code, with a search for lower electronic states, 4 runs (2 to 13 atoms): 37 to 81 s each on 8 vCPUs (AMD EPYC, Intel Xeon).", "rev-vdW-DF2 single point of a molecule in our DFT code, with a search for lower electronic states, 4 runs (2 to 13 atoms): 21 to 51 s each on 8 vCPUs (AMD EPYC, Intel Xeon).", "RPBE single point of a molecule in our DFT code, with a search for lower electronic states, 4 runs (2 to 13 atoms): 9 to 37 s each on 8 vCPUs (AMD EPYC, Intel Xeon).", "HSE06-D3(BJ) single point of a molecule in our DFT code, with a search for lower electronic states, 2 runs (2 to 4 atoms): 17 to 54 s each on 8 vCPUs (AMD EPYC, Intel Xeon).", "ωB97M-V single point of a molecule in our DFT code, with a search for lower electronic states, 2 runs (2 to 4 atoms): 60 to 191 s each on 8 vCPUs (AMD EPYC, Intel Xeon).", "HSE06-D3(BJ) single point in our DFT code, with a search for lower electronic states (115 atoms): 23 s on one H200.", "ωB97M-V single point in our DFT code, with a search for lower electronic states (115 atoms): 60 s on one H200.", "HSE06-D3(BJ) single point of a molecule in our DFT code, with a search for lower electronic states, 2 runs (5 to 13 atoms): 12 to 13 s each on one H100.", "ωB97M-V single point of a molecule in our DFT code, with a search for lower electronic states (13 atoms): 21 s on one H100.", "ωB97M-V single point of a molecule in our DFT code, with a search for lower electronic states (5 atoms): 16 s on one H200.", "HSE06-D3(BJ) single point in our DFT code, with a search for lower electronic states (115 atoms): 547 s on 16 vCPUs (AMD EPYC).", "ωB97M-V single point in our DFT code, with a search for lower electronic states (115 atoms): 2,744 s on 16 vCPUs (AMD EPYC)."]}